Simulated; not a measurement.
{"title": "HF splitting its H–F bond over ZrF₅ and O, with a second HF as the proton's relay, on fluorinated monoclinic ZrO₂(-111), with 18.0 F per nm²", "sort": "a cation's further halogenation", "process": "chemical etching, by neutral molecules or atoms in a vacuum, with no ions, light or solvent", "equation": "*ZrF₅ + *O + HF(g) + HF(g) → *ZrF₅–F + *O–H + HF(g)", "notation": "A star marks an atom that is bound to the rest of the solid, a dot a dangling bond, and (g) one molecule or atom in the gas. A cation is written with every halogen that touches it, shared ones included, and without its other anions, so that isn't its valence.", "surface": "fluorinated monoclinic ZrO₂(-111), with 18.0 F per nm².", "molecules": ["HF, hydrogen fluoride"], "series": [{"series": "A molecule parts over two of the surface's atoms (the etchant: HF; the surface: fluorinated monoclinic ZrO₂(-111), with 18.0 F per nm²; the site: 1; the cation's halogens: F₅; the atoms to which its halves are drawn: Zr and O)", "what_changes": "the proton's relay", "here": "HF"}, {"series": "A molecule parts over two of the surface's atoms (the etchant: HF; the proton's relay: HF; the cation's halogens: F₅; the atoms to which its halves are drawn: a cation and O)", "what_changes": "the surface and its site", "here": "fluorinated monoclinic ZrO₂(-111), with 18.0 F per nm²; site 1, Zr and O"}], "method": {"slab": "The slab was cut from the bulk crystal, with 3 trilayers, of which the lowest is held. Some of the top layer's O were each exchanged for two F, at places that were sought with the learned potential PET-MAD and ranked in r²SCAN+rVV10. That layer is an oxyfluoride, with about a quarter of the F below the surface. Its back has the same ending, which is held too. For this record DFT relaxed all but the 48 held atoms of the slab's 132 (Zr₃₆O₄₈F₄₈), in a periodic cell of 11.97 by 12.18 Å at 114° (1.33 nm²) that is 27.5 Å high. The cell's sides and the held atoms' places were set beforehand, with our DFT code, another plane-wave PAW code.", "dft": "Plane-wave PAW DFT in VASP 6.6.1, with a cutoff of 500 eV, the Γ point alone, Gaussian smearing of 0.01 eV and a dipole correction. Each gas is one molecule in a box, at the same cutoff. The PAW datasets are VASP's F_GW_new, H_GW, O_GW_new and Zr_sv_GW, whose projectors are applied in real space on slabs. Structures were converged on r²SCAN+rVV10's own forces, to 0.03 eV/Å unless a doubt says otherwise, by our optimiser, in which a learned potential only chooses the next point. Each energy is then a single point from a fresh start, with its total moment held at a whole number. Where a closed shell on a slab had orbitals that polarise easily, or a narrow gap, a start with opposed moments was tried too, and a triplet if that won, if the gap was narrow or, in r²SCAN+rVV10, if one atom had filled and empty levels close together. A molecule with a small gap was tried at other total moments. Other methods began from r²SCAN+rVV10's moments, and on a slab kept an open shell's total. The lowest state is given, and that search can miss a lower one. The values in HSE06-D3(BJ), rev-vdW-DF2 and RPBE are such single points on r²SCAN+rVV10's structures, and not those methods' own minima or saddles. RPBE has no dispersion term, so can put a state that dispersion binds, as it does a large adsorbed molecule, far too high. Short launches in RPBE start each run, seed its spins, and print the charges of r²SCAN+rVV10's orbitals, which they then hold still. Their energies and forces, of which VASP can warn, aren't used. HSE06's exact exchange is on VASP's coarser grid (PRECFOCK = Fast), which by an estimate puts about 1% of such cases off by 0.02 to 0.05 eV, or over 10% of a small value.", "search": "Paths were searched with the potential PET-MAD (PET-MAD-S 1.6, learned from r²SCAN without spin), with D3(BJ) added. From 3 choices of reacting atoms it relaxed 179 poses with the bonds half made, tried to climb from 27 of them to saddles, and drove the bonds from 16 other starts, and found 7 paths, repeats included. 2 of the lowest paths were then tried in DFT. The record gives one that runs downhill from the gas if there is one, and otherwise the lowest, preferring those without side reactions. Each saddle has a negative curvature in DFT, and was followed down on both sides. A lower path, or another reaction altogether, may exist. Any barrier between the gas and the path's start wasn't searched for in DFT. Beside those counts, a second search from 38 new starts, with another learned potential, offered DFT no further path. The lowest product was also sought by a second search, from new starts.", "zero_point_terms": "They are harmonic, from the vibrations of 8 atoms at and around the reacting bonds, with all the others held. DFT's are from central differences of 0.03 Å, which soften the turning of an X–H, so that a free H₂'s or HF's reads up to about 200i cm⁻¹. "}, "known_errors": ["This sort of step hasn't been checked against measurements. Where 17 saddles from the same search were set against experiments, mostly for small molecules on silicon and metals, r²SCAN+rVV10's energy from the gas was off by 0.38 eV on average (70% of their mean size), and too low in 16. These checks, and any counts of repeated searches, are from calculations in our DFT code, another code. The quickest 26 of 28 steps that were searched afresh in both codes had the same sort of outcome, though in one a search found only a part of the path. Their r²SCAN+rVV10 barriers and other energies differed by a mean 0.018 eV (under 2%), and by at most 0.05 eV but for two reaction energies (0.13 and 0.28 eV), whose searches probably found different products. The other 2 weren't compared.", "In a random 44 steps with a whole barrier, a harder search from another seed moved that by a mean 0.04 eV (3%), and lowered no highest saddle by over 0.05 eV, but in two it found only a barrier 0.3 or 0.5 eV (5 or 48%) higher. Of eight with a partial or stray path, it lowered one by 1.05 eV (75% of those barriers' mean). Of 11 with no barrier, it gave a saddle in one. ", "Energies are electronic ones, extrapolated to no smearing, with no zero-point, thermal or entropy terms and no spin–orbit coupling. They hold for this slab and coverage, and the slab's size wasn't varied for this case."], "doubts": ["Some of these results are doubtful; see the notes after them."], "reacting_bonds": {"mechanism_searched": "The molecule's F goes to Zr. Its H goes to O. The proton goes by way of a second HF, which takes it and gives up one of its own.", "site_and_mechanism": "over two bonded atoms", "bonds_to_form": ["Zr112–F133", "F135–H134", "O109–H136"], "bonds_to_break": ["F133–H134", "F135–H136"], "bonds_free_to_break_or_stay": ["Zr112–O109"]}, "outcome": "One saddle was found on the path. The reacting atom loses a halogen on the way, so the path doesn't end in the named product.", "values": [{"quantity": "barrier, for a later part of the step, on a path to another product", "definition": "The energy of the saddle less that of the adsorbed complex. The path itself starts 0.30 eV above the latter, and no barrier between those two was calculated.", "eV": {"r²SCAN+rVV10": 1.83, "HSE06-D3(BJ)": 1.87, "rev-vdW-DF2": 1.7, "RPBE": 1.23}, "agreement": "The slab's 3 methods with dispersion span 0.17 eV, or 9% of r²SCAN+rVV10's value.", "zero_point_term_to_add_eV": {"r²SCAN+rVV10": -0.1}}, {"quantity": "saddle's energy from the gas, for a later part of the step, on a path to another product", "definition": "The energy of the saddle less that of the reactants apart. It's negative where the saddle lies below the gas's level.", "eV": {"r²SCAN+rVV10": 0.25, "HSE06-D3(BJ)": 0.52, "rev-vdW-DF2": 0.45, "RPBE": 1.25}, "agreement": "The slab's 3 methods with dispersion agree on the sign, and span 0.27 eV, or 108% of r²SCAN+rVV10's value. RPBE, without dispersion, has the same sign as r²SCAN+rVV10.", "zero_point_term_to_add_eV": {"r²SCAN+rVV10": 0.05}}, {"quantity": "reverse barrier, for a part of the step, with further reactions", "definition": "The energy of the saddle less that of the path's end. It isn't that of the equation as written, since other bonds have changed too (in the path's end, Zr112–F121 parted).", "eV": {"r²SCAN+rVV10": 0.81, "HSE06-D3(BJ)": 0.74, "rev-vdW-DF2": 0.72, "RPBE": 0.41}, "agreement": "The slab's 3 methods with dispersion span 0.09 eV, or 11% of r²SCAN+rVV10's value.", "zero_point_term_to_add_eV": {"r²SCAN+rVV10": -0.13}}, {"quantity": "adsorption energy", "definition": "The energy of the adsorbed complex less that of the reactants apart. It's negative where the gas binds, before it reacts. Only places near the reacting sites were searched.", "eV": {"r²SCAN+rVV10": -1.59, "HSE06-D3(BJ)": -1.35, "rev-vdW-DF2": -1.25, "RPBE": 0.02}, "agreement": "The slab's 3 methods with dispersion agree on the sign, and span 0.34 eV, or 21% of r²SCAN+rVV10's value.", "zero_point_term_to_add_eV": {"r²SCAN+rVV10": 0.16}}, {"quantity": "reaction energy, with further reactions", "definition": "The energy of the products apart less that of the reactants apart. It's negative where the step releases energy. The surface after was relaxed from this path's end, and may not be in its lowest form. It isn't that of the equation as written, since other bonds have changed too (in the surface after the step, Zr112–F121 parted).", "eV": {"r²SCAN+rVV10": -0.02, "HSE06-D3(BJ)": 0.21, "rev-vdW-DF2": 0.19, "RPBE": 0.83}, "agreement": "The slab's 3 methods with dispersion lie on both sides of zero, and span 0.23 eV.", "zero_point_term_to_add_eV": {"r²SCAN+rVV10": 0.12}}, {"quantity": "reaction energy before anything leaves, with further reactions", "definition": "The energy of the path's end less that of the reactants apart. It isn't that of the equation as written, since other bonds have changed too (in the path's end, Zr112–F121 parted).", "eV": {"r²SCAN+rVV10": -0.57, "HSE06-D3(BJ)": -0.22, "rev-vdW-DF2": -0.27, "RPBE": 0.83}, "agreement": "The slab's 3 methods with dispersion agree on the sign, and span 0.35 eV, or 61% of r²SCAN+rVV10's value. RPBE, without dispersion, has the opposite sign to r²SCAN+rVV10.", "zero_point_term_to_add_eV": {"r²SCAN+rVV10": 0.19}}, {"quantity": "desorption energy of what leaves, with further reactions", "definition": "The energy of the products apart less that of the path's end. It includes the surface's relaxation afterwards, and no barrier to it was searched for. It isn't that of the equation as written, since other bonds have changed too (in the surface after the step, Zr112–F121 parted; in the path's end, Zr112–F121 parted).", "eV": {"r²SCAN+rVV10": 0.55, "HSE06-D3(BJ)": 0.43, "rev-vdW-DF2": 0.46, "RPBE": 0.0}, "agreement": "The slab's 3 methods with dispersion agree on the sign, and span 0.12 eV, or 22% of r²SCAN+rVV10's value.", "zero_point_term_to_add_eV": {"r²SCAN+rVV10": -0.06}}], "notes": ["A separate search over sites and conformers found no product of this equation alone that lies more than 0.05 eV below this path's."], "states": {"about": "All of these are r²SCAN+rVV10's, unless a key names another method. An atom's number is its place in the cell, and a bonded neighbour is any atom within about 1.3 times the sum of the covalent radii, which at a saddle can be a mere contact. Energies count from the surface before the step, with any arriving gas far away. An imaginary wavenumber is from DFT's curvature along a direction that the optimiser's model gave, so its size is roughly a lower limit. Stiff vibrations are the harmonic ones above 1300 cm⁻¹, of the atoms around the reacting bonds alone. A slab's gap and edges are those of the whole thin slab at its k-points, surface states and underside included, so they aren't the material's own. Where a molecule has no bound empty level, its LUMO is a state of its box. The dipole is the whole cell's, and is positive where its positive end is on top. Bader's charges are from VASP's smooth valence density, in basins that critic2 found, and in tests lay up to 0.23 e from those of our DFT code (about 6% of Si's, and 10% of H's). ", "in_order": [{"state": "the surface before the step", "is": "a minimum", "lengths_Å": {"Zr112–O109": 2.04}, "bonded_neighbours_Å": {"O109": "Zr103 1.97, Zr112 2.04, Zr107 2.16", "Zr112": "F131 1.89, F102 2.20, F118 2.23, F121 2.33, F117 2.41, O109 2.04, O88 2.17, O86 2.19"}, "bader_charges_e": {"O109": -1.27, "Zr112": 2.78}, "gap_eV": {"r²SCAN+rVV10": 4.71, "HSE06-D3(BJ)": 5.85}, "band_edges_from_the_vacuum_eV": {"r²SCAN+rVV10": {"highest_filled": -9.62, "lowest_empty": -4.91}, "HSE06-D3(BJ)": {"highest_filled": -10.49, "lowest_empty": -4.64}}, "dipole_e_Å": 0.03}, {"state": "the first arriving gas", "is": "a molecule of HF", "lengths_Å": {"F133–H134": 0.92}, "stiff_vibrations_per_cm": [4055], "bonded_neighbours_Å": {"F133": "H134 0.92", "H134": "F133 0.92"}, "bader_charges_e": {"F133": -0.77, "H134": 0.77}, "homo_lumo_gap_eV": {"r²SCAN+rVV10": 9.72, "HSE06-D3(BJ)": 10.73}}, {"state": "the second arriving gas", "is": "a molecule of HF", "lengths_Å": {"F135–H136": 0.92}, "stiff_vibrations_per_cm": [4055], "bonded_neighbours_Å": {"F135": "H136 0.92", "H136": "F135 0.92"}, "bader_charges_e": {"F135": -0.77, "H136": 0.77}, "homo_lumo_gap_eV": {"r²SCAN+rVV10": 9.72, "HSE06-D3(BJ)": 10.73}}, {"state": "the adsorbed complex", "is": "a minimum off the path, the lowest that was found with the gas whole, which may lie at another site", "energy_eV": -1.59, "lengths_Å": {"F135–H134": 6.82, "F133–H134": 1.0, "F135–H136": 1.01, "F135–Zr103": 2.26, "F133–Zr104": 2.27}, "stiff_vibrations_per_cm": [2482, 2608], "bonded_neighbours_Å": {"Zr103": "O109 1.97, O82 2.06, O91 2.31, F124 2.05, F115 2.09, F94 2.15, F135 2.26, F100 2.37", "Zr104": "O111 1.97, O83 2.06, O93 2.31, F125 2.03, F116 2.09, F95 2.17, F133 2.27, F101 2.37", "F133": "H134 1.00, Zr104 2.27", "H134": "F133 1.00", "F135": "H136 1.01, Zr103 2.26", "H136": "F135 1.01"}, "bader_charges_e": {"Zr103": 2.77, "Zr104": 2.77, "F133": -0.78, "H134": 0.78, "F135": -0.78, "H136": 0.78, "sum over the atoms from the gas": 0.0}, "gap_eV": {"r²SCAN+rVV10": 4.7, "HSE06-D3(BJ)": 5.85}, "dipole_e_Å": 0.07, "other_bonds_since_the_reactants": "Zr103–F135 and Zr104–F133 formed"}, {"state": "the path's start", "is": "a minimum", "energy_eV": -1.29, "lengths_Å": {"Zr112–F133": 2.16, "F135–H134": 1.26, "O109–H136": 3.1, "F133–H134": 1.05, "F135–H136": 1.0, "Zr112–O109": 2.03}, "other_bonds_since_the_reactants": "Zr104–F129 and Zr108–F131 formed, and O81–Zr108, O90–Zr108 and Zr106–F124 parted"}, {"state": "the saddle", "is": "a saddle", "energy_eV": 0.25, "lengths_Å": {"Zr112–F133": 1.93, "F135–H134": 0.93, "O109–H136": 1.23, "F133–H134": 1.68, "F135–H136": 2.32, "Zr112–O109": 2.11}, "angles_deg": {"H134–F133–Zr112": 135, "O109–Zr112–F133": 81, "F133–H134–F135": 150, "H136–F135–H134": 82, "F135–H136–O109": 115, "Zr112–O109–H136": 108}, "imaginary_wavenumber_per_cm": 970, "stiff_vibrations_per_cm": [1683, 3772], "bonded_neighbours_Å": {"O109": "H136 1.23, Zr112 2.11, Zr103 2.12, Zr107 2.20", "Zr112": "F133 1.93, F118 2.22, F102 2.25, F131 2.29, F117 2.30, O109 2.11, O86 2.14, O88 2.22", "F133": "Zr112 1.93", "H134": "F135 0.93", "F135": "H134 0.93", "H136": "F124 1.20, O109 1.23, Zr103 2.18"}, "bader_charges_e": {"O109": -1.31, "Zr112": 2.8, "F133": -0.68, "H134": 0.8, "F135": -0.81, "H136": 0.68}, "gap_eV": {"r²SCAN+rVV10": 4.54, "HSE06-D3(BJ)": 5.68}, "dipole_e_Å": -0.05, "other_bonds_since_the_reactants": "Zr98–F121, Zr103–H136, Zr104–F129, Zr108–F131 and F124–H136 formed, and O81–Zr108, O90–Zr108, Zr106–F124 and Zr112–F131 parted"}, {"state": "the path's end", "is": "a minimum", "energy_eV": -0.57, "lengths_Å": {"Zr112–F133": 1.96, "F135–H134": 0.95, "O109–H136": 1.03, "F133–H134": 1.58, "F135–H136": 1.51, "Zr112–O109": 2.18}, "stiff_vibrations_per_cm": [1308, 2686, 3444], "bonded_neighbours_Å": {"O109": "H136 1.03, Zr103 2.14, Zr112 2.18, Zr107 2.25", "Zr112": "F133 1.96, F131 2.21, F102 2.22, F118 2.23, F117 2.31, O86 2.08, O109 2.18, O88 2.21", "F133": "Zr112 1.96", "H134": "F135 0.95", "F135": "H134 0.95", "H136": "O109 1.03"}, "bader_charges_e": {"O109": -1.37, "Zr112": 2.8, "F133": -0.7, "H134": 0.81, "F135": -0.78, "H136": 0.71}, "gap_eV": {"r²SCAN+rVV10": 4.54, "HSE06-D3(BJ)": 5.67}, "dipole_e_Å": 0.18, "other_bonds_since_the_reactants": "Zr98–F121, Zr104–F129 and Zr108–F131 formed, and O90–Zr108, Zr106–F124 and Zr112–F121 parted"}, {"state": "the surface after the step", "is": "a minimum", "lengths_Å": {"Zr112–F133": 1.92, "O109–H136": 0.98, "Zr112–O109": 2.18}, "stiff_vibrations_per_cm": [3520], "bonded_neighbours_Å": {"O109": "H136 0.98, Zr103 2.14, Zr112 2.18, Zr107 2.26", "Zr112": "F133 1.92, F131 2.21, F102 2.22, F118 2.22, F117 2.28, O86 2.11, O109 2.18, O88 2.26", "F133": "Zr112 1.92", "H136": "O109 0.98"}, "bader_charges_e": {"O109": -1.35, "Zr112": 2.79, "F133": -0.66, "H136": 0.72}, "gap_eV": {"r²SCAN+rVV10": 4.57, "HSE06-D3(BJ)": 5.72}, "band_edges_from_the_vacuum_eV": {"r²SCAN+rVV10": {"highest_filled": -9.44, "lowest_empty": -4.87}, "HSE06-D3(BJ)": {"highest_filled": -10.3, "lowest_empty": -4.57}}, "dipole_e_Å": 0.13, "other_bonds_since_the_reactants": "Zr98–F121, Zr104–F129 and Zr108–F131 formed, and O81–Zr108, O90–Zr108, Zr106–F124 and Zr112–F121 parted"}, {"state": "the leaving gas", "is": "a molecule of HF", "lengths_Å": {"F135–H134": 0.92}, "stiff_vibrations_per_cm": [4054], "bonded_neighbours_Å": {"H134": "F135 0.92", "F135": "H134 0.92"}, "bader_charges_e": {"H134": 0.76, "F135": -0.76}, "homo_lumo_gap_eV": {"r²SCAN+rVV10": 9.71, "HSE06-D3(BJ)": 10.72}}]}, "structures": {"about": "Positions in Å of the reacting groups and the atoms that hold them, with the vacuum along +z. The minima and saddles are r²SCAN+rVV10's. The slab is periodic in its plane, so two bonded atoms may be printed a cell apart.", "the path's start": "Zr103 10.01 -0.32 14.67; Zr107 7.57 2.07 14.74; O109 9.64 1.63 14.98; Zr112 10.67 3.38 15.04; F124 10.92 -0.43 16.48; F133 10.29 3.11 17.15; H134 10.59 2.24 17.66; F135 10.91 1.16 18.23; H136 10.96 0.44 17.53", "the saddle": "Zr103 9.99 -0.37 14.62; Zr107 7.53 2.09 14.81; O109 9.62 1.61 15.29; Zr112 10.71 3.41 15.14; F124 10.54 -0.01 16.61; F133 10.36 3.44 17.04; H134 9.48 2.48 18.10; F135 8.99 1.71 18.28; H136 10.00 1.02 16.30", "the path's end": "Zr103 10.07 -0.35 14.66; Zr107 7.49 2.10 14.74; O109 9.59 1.61 15.39; Zr112 10.74 3.44 15.10; F124 11.09 -0.56 16.28; F133 10.39 3.50 17.04; H134 9.92 2.29 17.94; F135 9.55 1.42 17.91; H136 9.54 1.46 16.40"}, "notes_on_the_results": {"doubts": ["By the path's start, Zr104–F129 formed too. The equation doesn't show that, and the energies include it.", "By the path's end, Zr112–F121 parted too. The equation doesn't show that, and the energies include it.", "By the path's start F129 and F131 have already moved by over 1 Å, with Zr104–F129 and Zr108–F131 formed, and O90–Zr108 and Zr106–F124 parted. No saddle was located for that, and one may lie higher.", "In the adsorbed complex, from which the barrier counts, the gas is bonded to Zr103 and Zr104 and not to the reacting site. It binds there by 1.59 eV in r²SCAN+rVV10, so much of that value may be its release, and not the reaction's own barrier."]}, "run_times": ["search for the step's paths with the learned potential PET-MAD and D3(BJ) (136 atoms): 10,815 s on 16 vCPUs (AMD EPYC).", "starts for a second search with the learned potential PET-MAD and D3(BJ) (136 atoms): 523 s on 8 vCPUs (AMD EPYC).", "searches for saddles and their ends with a learned potential, and not DFT (136 atoms): 260 s on one shared H100.", "r²SCAN+rVV10 relaxation in VASP, with the learned potential PET-MAD choosing the steps, 9 runs (132 to 136 atoms): 597 to 2,049 s each on 32 vCPUs (AMD EPYC, Intel Xeon).", "r²SCAN+rVV10 single point in VASP, after a rough start in RPBE, 12 runs (132 to 136 atoms): 428 to 910 s each on 32 vCPUs (AMD EPYC, Intel Xeon).", "r²SCAN+rVV10 relaxation of a molecule in VASP, with the learned potential PET-MAD choosing the steps, 2 runs (2 atoms): 58 to 112 s each on 8 vCPUs (AMD EPYC).", "r²SCAN+rVV10 single point of a molecule in VASP, after a rough start in RPBE, 2 runs (2 atoms): 93 to 94 s each on 8 vCPUs (AMD EPYC).", "r²SCAN+rVV10 search for saddles and their ends in VASP, with the learned potential PET-MAD choosing the steps (136 atoms): 6,256 s on 32 vCPUs (AMD EPYC).", "search for the lowest product with the learned potential PET-MAD and D3(BJ), 2 runs (134 to 136 atoms): 643 to 654 s each on 16 vCPUs (AMD EPYC, Intel Xeon).", "first guesses at the step's saddles with the learned potential PET-MAD and D3(BJ) (134 atoms): 631 s on 16 vCPUs (AMD EPYC).", "relaxations with a learned potential, and not DFT (134 atoms): 62 s on one shared H100.", "checks of the proposed structures with the learned potential PET-MAD and D3(BJ) (134 atoms): 26 s on 8 vCPUs (AMD EPYC).", "rev-vdW-DF2 single point of a molecule in VASP, after a rough start in RPBE, 2 runs (2 atoms): 33 to 34 s each on 8 vCPUs (AMD EPYC).", "RPBE single point of a molecule in VASP, after a rough start in RPBE, 2 runs (2 atoms): 18 to 20 s each on 8 vCPUs (AMD EPYC).", "HSE06-D3(BJ) single point of a molecule in VASP, after a rough start in RPBE, 2 runs (2 atoms): 28 to 30 s each on 8 vCPUs (AMD EPYC).", "rev-vdW-DF2 single point in VASP, after a rough start in RPBE, 5 runs (132 to 136 atoms): 267 to 463 s each on 16 vCPUs (AMD EPYC, Intel Xeon).", "RPBE single point in VASP, after a rough start in RPBE, 5 runs (132 to 136 atoms): 257 to 408 s each on 16 vCPUs (AMD EPYC).", "HSE06-D3(BJ) single point in VASP, after a rough start in RPBE, 5 runs (132 to 136 atoms): 2,241 to 11,547 s each on 32 vCPUs (AMD EPYC).", "r²SCAN+rVV10 force constants by finite differences in VASP, 5 runs (132 to 136 atoms): 4,935 to 11,546 s each on 32 vCPUs (AMD EPYC).", "r²SCAN+rVV10 force constants by finite differences in VASP, 2 runs (2 atoms): 239 to 263 s each on 8 vCPUs (AMD EPYC)."]}